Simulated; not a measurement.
{"formula": "YAgMo2O8", "space_group": "P-1", "property": "phonon spectrum", "method": {"name": "harmonic phonons by finite displacements in r²SCAN", "program": "Our DFT code for the forces and phonopy 4.13 for the interpolation, with our own scripts for the force constants and sums", "known_error": "In our tests of r²SCAN, 11 of 136 crystals with a measured structure had an imaginary mode, and in 7 crystals whose lowest mode was at 20i to 73i cm⁻¹, VASP's lay within 9 cm⁻¹ of it."}, "notes": ["The force constants are from frozen waves at 8 distinct wavevectors, on a superlattice that is at least 10 Å across.", "The LO–TO splitting is from Born charges and ε∞ found by perturbation theory in our DFT code with r²SCAN.", "The optical frequencies at Γ are without the shift of the longitudinal modes.", "The zone's boundary is listed only where a wave doubles the cell.", "The dispersion's lines are in the reciprocal axes of the conventional cell, and run from Γ up to the wave that doubles the primitive cell. A point with * is interpolated, which is least sure for the lowest branches, and can make a real mode imaginary. At ζ = 0 the longitudinal modes have their shift for that direction.", "A negative frequency is an imaginary one.", "Wavevectors q are in the reciprocal axes of the conventional cell.", "The remaining notes are on the crystal's structure and ground state.", "r²SCAN puts Cu's and Ag's filled d levels too high, so such a compound's gap is typically 0.8 to 1.5 eV too narrow, and can close."], "caution": "Some of these results are doubtful; see the notes after them.", "values": {"has_imaginary_modes": true, "most_imaginary_frequency_cm-1": -31, "most_imaginary_at": "q = (1/2, 1/2, 1/2)", "highest_frequency_cm-1": 931, "optical_frequencies_at_gamma_cm-1": [23, 81, 98, 114, 132, 141, 148, 164, 189, 202, 204, 230, 245, 265, 267, 282, 316, 333, 350, 362, 389, 405, 424, 432, 543, 594, 697, 714, 751, 804, 820, 867, 893], "highest_longitudinal_frequency_at_gamma_cm-1": 931, "frequencies_at_zone_boundary_cm-1": {"q = (1/2, 1/2, 1/2)": [-31, 24, 82, 87, 99, 103, 118, 122, 143, 163, 178, 192, 207, 222, 242, 246, 255, 277, 287, 295, 324, 356, 372, 385, 406, 418, 447, 539, 617, 697, 735, 778, 817, 826, 870, 911], "q = (1/2, 0, 1/2)": [-5, 20, 72, 90, 98, 110, 112, 125, 151, 155, 161, 185, 197, 203, 212, 251, 264, 283, 289, 308, 355, 358, 360, 375, 416, 423, 441, 543, 612, 698, 731, 735, 834, 877, 878, 894], "q = (0, 0, 1/2)": [16, 63, 68, 79, 89, 93, 105, 122, 135, 150, 151, 173, 205, 208, 217, 242, 257, 288, 303, 305, 351, 361, 364, 378, 424, 427, 471, 538, 614, 672, 713, 730, 815, 874, 890, 922], "q = (1/2, 1/2, 0)": [17, 61, 72, 75, 89, 103, 115, 118, 137, 149, 153, 177, 204, 235, 239, 250, 277, 280, 296, 342, 346, 356, 367, 382, 400, 409, 463, 538, 642, 673, 723, 745, 802, 858, 892, 893], "q = (0, 1/2, 0)": [22, 70, 73, 75, 99, 107, 122, 124, 132, 142, 163, 163, 195, 210, 226, 253, 276, 288, 302, 309, 344, 349, 358, 375, 404, 420, 449, 542, 637, 697, 732, 740, 802, 863, 872, 912], "q = (1/2, 0, 0)": [23, 46, 58, 79, 82, 107, 110, 120, 142, 148, 161, 184, 202, 216, 232, 247, 267, 282, 299, 322, 328, 353, 354, 393, 399, 420, 468, 542, 668, 706, 732, 776, 807, 825, 880, 887], "q = (0, 1/2, 1/2)": [24, 70, 78, 92, 102, 123, 126, 132, 142, 160, 164, 178, 190, 199, 222, 260, 261, 280, 304, 310, 333, 340, 367, 389, 402, 421, 487, 537, 619, 677, 713, 801, 813, 830, 899, 901]}, "dispersion_cm-1": {"(ζ, 0, 0)": {"ζ = 0": [0, 0, 0, 27, 83, 98, 118, 136, 141, 148, 164, 195, 204, 211, 235, 245, 267, 268, 293, 316, 336, 350, 368, 389, 413, 424, 432, 543, 690, 697, 714, 799, 804, 826, 869, 893], "ζ = 1/4*": [22, 24, 51, 75, 84, 91, 106, 127, 137, 159, 162, 191, 206, 220, 223, 242, 251, 288, 302, 314, 335, 353, 360, 391, 406, 418, 450, 543, 680, 702, 721, 789, 806, 826, 872, 893], "ζ = 1/2": [23, 46, 58, 79, 82, 107, 110, 120, 142, 148, 161, 184, 202, 216, 232, 247, 267, 282, 299, 322, 328, 353, 354, 393, 399, 420, 468, 542, 668, 706, 732, 776, 807, 825, 880, 887]}, "(0, ζ, 0)": {"ζ = 0": [0, 0, 0, 28, 81, 98, 115, 141, 143, 164, 168, 192, 204, 214, 230, 245, 267, 267, 283, 316, 334, 350, 370, 389, 405, 424, 452, 543, 637, 697, 714, 758, 804, 840, 893, 914], "ζ = 1/4*": [23, 39, 46, 67, 91, 107, 118, 131, 144, 153, 159, 185, 193, 212, 232, 239, 267, 286, 291, 321, 334, 341, 373, 382, 401, 423, 451, 542, 637, 697, 720, 751, 803, 848, 886, 913], "ζ = 1/2": [22, 70, 73, 75, 99, 107, 122, 124, 132, 142, 163, 163, 195, 210, 226, 253, 276, 288, 302, 309, 344, 349, 358, 375, 404, 420, 449, 542, 637, 697, 732, 740, 802, 863, 872, 912]}, "(0, 0, ζ)": {"ζ = 0": [0, 0, 0, 26, 86, 98, 121, 135, 141, 159, 164, 191, 204, 218, 245, 264, 267, 269, 284, 316, 339, 350, 363, 389, 407, 424, 440, 543, 616, 697, 714, 762, 804, 867, 893, 915], "ζ = 1/4*": [19, 34, 50, 73, 91, 104, 117, 127, 137, 149, 157, 170, 192, 206, 246, 254, 264, 282, 292, 313, 347, 350, 362, 386, 415, 426, 454, 540, 616, 687, 710, 748, 809, 871, 891, 919], "ζ = 1/2": [16, 63, 68, 79, 89, 93, 105, 122, 135, 150, 151, 173, 205, 208, 217, 242, 257, 288, 303, 305, 351, 361, 364, 378, 424, 427, 471, 538, 614, 672, 713, 730, 815, 874, 890, 922]}}, "density_of_states": {"bin_width_cm-1": 50, "percent_of_modes": [5, 10, 12, 9, 8, 9, 7, 8, 6, 2, 3, 0, 2, 3, 4, 2, 4, 5, 2], "percent_imaginary": 0.3}, "mean_frequency_cm-1": null, "zero_point_energy_meV_per_atom": null, "vibrational_entropy_J_per_K_mol_atoms": null, "isochoric_heat_capacity_J_per_K_mol_atoms": null}, "structure": {"cell": {"a": 5.415, "b": 5.722, "c": 6.156, "alpha": 114.01, "beta": 109.6, "gamma": 96.21}, "sites": [["Ag", "1a", 0, 0, 0], ["Y", "1e", 0.5, 0.5, 0], ["Mo", "2i", 0.2521, 0.7243, 0.5357], ["O", "2i", 0.1186, 0.5081, 0.7017], ["O", "2i", 0.2246, 0.037, 0.7264], ["O", "2i", 0.3056, 0.7393, 0.2739], ["O", "2i", 0.4245, 0.2885, 0.2605]], "relaxed_in": "r²SCAN", "starting_structure": "a calculated one from the Alexandria database"}, "ground_state": {"method": "r²SCAN", "program": "our DFT code", "energy_above_hull_meV_per_atom": 37, "magnetic_order": "none"}, "notes_on_the_results": {"notes": ["There are imaginary modes at 2 of the 8 wavevectors that were calculated. The lowest calculated mode is 31i cm⁻¹ at q = (1/2, 1/2, 1/2). It has 38% of its kinetic energy on Mo, 37% on Ag and 20% on O. Ag moves furthest. So the crystal would distort at 0 K, unless zero-point motion prevents it. Heat can make such a structure stable, which harmonic phonons can't show.", "The sums over the modes don't count as values, since they need every mode to be real. With every imaginary mode, which is 0.3% of all, taken as a real one of the same size, the sums over the zone give a mean frequency of 357 cm⁻¹, a zero-point energy of 66.4 meV per atom, and at 298 K an entropy of 23.3 and a heat capacity of 19.0 J/(K·mol of atoms). The lowest gap in the spectrum runs from 488 to 537 cm⁻¹.", "The remaining notes are on the crystal's structure and ground state.", "The crystal lies 37 meV per atom above another structure of this formula, one built by analogy with a form of YAgW₂O₈, in space group C2/m."]}, "run_times": {"this_property": ["Our DFT code, r²SCAN single point, 178 runs: from 7 s (12 atoms, 192 k-points) to 65 s (24 atoms, 96 k-points) on 16 vCPUs, summing to 80 min.", "Our DFT code, r²SCAN DFPT permittivity and Born charges with their ground state (12 atoms, 100 k-points, further k-points of its own for the field's response): 22 s on 16 vCPUs (Intel Xeon).", "phonopy, phonon spectrum and thermal properties from given force constants (12 atoms): 18 s on 4 vCPUs (Intel Xeon).", "phonopy, phonon density of states from given force constants (12 atoms): 7 s on 4 vCPUs (Intel Xeon).", "phonopy, phonon dispersion from given force constants (12 atoms): 1 s on 4 vCPUs (Intel Xeon).", "Together these used 21 vCPU-hours."]}}